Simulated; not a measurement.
{"reaction": "Co(acac)(cod) → Co(cod) + acac", "what": "Loss of acac from (acetylacetonato)(1,5-cyclooctadiene)cobalt as a radical, in the gas", "ligands": {"acac": "acetylacetonato", "cod": "1,5-cyclooctadiene"}, "about": "Each species is calculated as one uncharged molecule in vacuum, in its lowest form found, whatever its form in a real solid, liquid or vapour. Molecules are chosen to fill series, and some have never been made.", "series": ["Loss of acac from M(acac)(cod) as a radical, in the gas", "Loss of X from Co(cod)X as a radical, in the gas", "Loss of acac from Co(acac)Z (Z neutral) as a radical, in the gas"], "method": {"program": "The DFT code, in Gaussian basis sets, with all electrons and scalar relativity (X2C).", "structures": "Shapes, conformers and spins were searched with the learned potential OrbMol-v2. The lowest few of each spin were then relaxed in PBE0-D3(BJ), which also gave the harmonic vibrations. That used x2c-TZVPPall on C and H, and the energies' basis on other atoms.", "energies": "Single points on those structures, each with a search for lower electronic states, in x2c-TZVPPall (quadruple zeta from K on) with added diffuse functions, and with no counterpoise correction. Open shells are unrestricted, and so is a singlet where that lowers it. Each species has the spin that is lowest in ωB97M-V, which is the main method. ωB97M(2) is a double hybrid. Its second-order term can fail badly for a partly filled d shell, above all in the first row.", "thermal_terms": "An ideal gas at 1 bar, of rigid rotors with PBE0-D3(BJ)'s unscaled harmonic vibrations. The entropy of modes under about 100 cm⁻¹ is damped by Grimme's formula. Only one conformer counts, so entropies and free energies of floppy molecules are rough. All the methods share these terms, and the spin–orbit shift.", "charges_and_bond_orders": "Intrinsic charges and spin populations come from the DFT code's own form of intrinsic atomic orbitals, and bond orders are Wiberg–Mayer indices in similar orbitals.", "spin_orbit_coupling": "Only degenerate radicals' first-order lowering is counted, from their PBE0 orbitals, or for a free atom from the DFT code's built-in PBE atom."}, "check_against_measurements": "This reaction counts as unchecked, as the check had too few cases like it. On 30 measured transition metals' bond enthalpies (nearly all to F, Cl or methyl, and none of them to Zr or Hf), ωB97M-V is off by a mean of 18 kJ/mol (4.8%), and passes the marks that were set beforehand.", "check_of_the_search": "Of 139 random reactions that were searched again, with 2.5 times the effort and other random starts, 0 of 263 species and 2 of 32 saddles came out over 4 kJ/mol lower. The largest fall in a barrier was 41 kJ/mol (13%). The reaction enthalpies moved by a mean of 0.1 kJ/mol (0.04%). That leaves out 1 whose repeat hadn't ended.", "doubts": ["Some of these results are doubtful; see the notes after them."], "products_less_reactants": {"enthalpy_at_298_K_kJ_per_mol": {"ωB97M-V": 425.8, "PBE0-D3(BJ)": 412.3, "r²SCAN-D4": 411.8, "ωB97M(2)": 372.5}, "agreement": "The 4 values agree on its sign. They span 53 kJ/mol, or 13% of ωB97M-V's.", "its_parts_kJ_per_mol": {"ωB97M-V electronic energy": 442.1, "spin–orbit shift": 0.0, "PBE0-D3(BJ) zero-point energy": -16.0, "heating to 298 K": -0.2}, "PBE0-D3(BJ)_entropy_at_298_K_J_per_mol_K": 187, "ωB97M-V_Gibbs_energy_at_1_bar_kJ_per_mol": {"298 K": 370, "500 K": 330, "700 K": 289}, "D3(BJ)_dispersion's_part_of_PBE0's_value_kJ_per_mol": 17.8}, "the_broken_bond_in_PBE0-D3(BJ)": {"ligand": "acac", "binds": "by 2 of its 2 possible donor atoms", "distances_Å": {"Co–O": [1.951, 1.996]}, "sum_of_those_bonds'_orders": 0.49, "ligand's_intrinsic_charge_e": -0.71, "ligand's_Bader_charge_e": -0.76, "electronic_energy_to_part_the_unrelaxed_fragments_kJ_per_mol": 528, "their_relaxation_afterwards_kJ_per_mol": {"the rest": -44, "the ligand": -55}}, "ceilings_on_the_rate": {"method": "A rough ceiling, as no path was searched: the equilibrium constant, times the rate at which the two products would rejoin if every collision of hard spheres 5 Å across did so, and at most kT/h. A barrier to rejoining, a change of spin or the need to line up makes the real rate lower, perhaps by powers of ten. It's the forward rate alone, in the high-pressure limit, so a small molecule at a reactor's pressure can be far slower, and a surface far faster. The rates aren't checked against measurements, and an error of 10 kJ/mol changes one 8-fold at 300 °C. The methods share their entropies, whose error can be tenfold too, and isn't in the spread.", "200 °C": {"log10_of_the_rate_per_s": {"ωB97M-V": -27.3, "PBE0-D3(BJ)": -25.8, "r²SCAN-D4": -25.7, "ωB97M(2)": -21.4}, "spread_across_methods_in_powers_of_ten": 5.9, "in_ωB97M-V": {"set_by": "the products' parting", "ΔH_kJ_per_mol": 425, "log10_of_the_prefactor_of_exp(−ΔH/RT)_per_s": 19.6}}, "300 °C": {"log10_of_the_rate_per_s": {"ωB97M-V": -19.0, "PBE0-D3(BJ)": -17.8, "r²SCAN-D4": -17.8, "ωB97M(2)": -14.2}, "spread_across_methods_in_powers_of_ten": 4.9, "in_ωB97M-V": {"set_by": "the products' parting", "ΔH_kJ_per_mol": 424, "log10_of_the_prefactor_of_exp(−ΔH/RT)_per_s": 19.6}}, "400 °C": {"log10_of_the_rate_per_s": {"ωB97M-V": -13.2, "PBE0-D3(BJ)": -12.2, "r²SCAN-D4": -12.2, "ωB97M(2)": -9.1}, "spread_across_methods_in_powers_of_ten": 4.1, "in_ωB97M-V": {"set_by": "the products' parting", "ΔH_kJ_per_mol": 423, "log10_of_the_prefactor_of_exp(−ΔH/RT)_per_s": 19.6}}}, "species": [{"species": "Co(acac)(cod)", "name": "(acetylacetonato)(1,5-cyclooctadiene)cobalt", "formula": "C13H19CoO2", "spin": "triplet", "⟨S²⟩_in_ωB97M-V": 2.059, "spins_tried": ["singlet", "triplet"], "electronic_energies_of_other_low_spins_over_this_one_kJ_per_mol": {"singlet": {"ωB97M-V": 9.7, "PBE0-D3(BJ)": 16.1, "r²SCAN-D4": -14.5, "ωB97M(2)": -101.7}}, "starts_relaxed": {"by the learned potential": 98, "by DFT, until clearly higher": 3}, "in_PBE0-D3(BJ)": {"bonds_to_the_centre": [{"ligand": "acac", "count": 1, "binds": "by 2 of its 2 possible donor atoms", "distances_Å": {"Co–O": [1.951, 1.996]}, "sum_of_those_bonds'_orders": 0.49, "ligand's_intrinsic_charge_e": -0.71}, {"ligand": "cod", "count": 1, "binds": "by 4 of its 4 possible donor atoms", "distances_Å": {"Co–C": [2.037, 2.068, 2.205, 2.216]}, "sum_of_those_bonds'_orders": 1.28, "ligand's_intrinsic_charge_e": -0.33}], "angles_degrees": {"O–Co–O": [95], "O–Co–cod": [120, 139]}, "centre's_charge_e": {"intrinsic": 1.05, "Bader": 0.95}, "centre's_intrinsic_spin_population": 2.07, "dipole_moment_D": 0.44, "highest_filled_level_eV": -5.17, "orbital_gap_eV": 4.33, "zero_point_energy_kJ_per_mol": 773.7, "entropy_at_298_K_J_per_mol_K": 561, "strongest_harmonic_infrared_bands_[cm⁻¹,km/mol]": [[1451, 170], [1513, 158], [1567, 355], [1649, 613], [3017, 103]], "atoms_Å": "Co 0.000 0.000 0.000; C -0.385 2.909 -3.085; C -0.637 2.140 -1.817; O 0.148 1.176 -1.606; C -1.703 2.542 -0.996; C -2.099 1.935 0.201; C -3.296 2.479 0.927; O -1.534 0.944 0.750; H -0.460 2.228 -3.935; H 0.637 3.293 -3.072; H -1.080 3.735 -3.222; H -2.284 3.389 -1.330; H -2.999 2.772 1.936; H -4.040 1.687 1.030; H -3.743 3.331 0.420; C 2.949 0.034 -0.198; C 2.566 -1.384 -0.648; C 1.078 -1.551 -0.843; C 0.189 -2.025 0.115; C 0.543 -2.381 1.537; C 1.535 -1.408 2.195; C 1.323 0.023 1.777; C 1.967 0.651 0.755; H 3.957 0.034 0.235; H 2.992 0.679 -1.078; H 2.934 -2.126 0.061; H 3.074 -1.597 -1.591; H 0.741 -1.573 -1.875; H -0.750 -2.444 -0.241; H -0.383 -2.387 2.118; H 0.939 -3.403 1.595; H 1.430 -1.478 3.279; H 2.560 -1.704 1.974; H 0.724 0.639 2.443; H 1.856 1.729 0.683"}}, {"species": "Co(cod)", "name": "(1,5-cyclooctadiene)cobalt", "formula": "C8H12Co", "spin": "doublet", "⟨S²⟩_in_ωB97M-V": 1.052, "spins_tried": ["doublet", "quartet"], "starts_relaxed": {"by the learned potential": 82, "by DFT, until clearly higher": 3}, "in_PBE0-D3(BJ)": {"bonds_to_the_centre": [{"ligand": "cod", "count": 1, "binds": "by 4 of its 4 possible donor atoms", "distances_Å": {"Co–C": [1.975, 1.975, 1.984, 1.984]}, "sum_of_those_bonds'_orders": 2.02, "ligand's_intrinsic_charge_e": -0.66}], "centre's_charge_e": {"intrinsic": 0.66, "Bader": 0.53}, "centre's_intrinsic_spin_population": 1.54, "dipole_moment_D": 1.28, "highest_filled_level_eV": -4.75, "orbital_gap_eV": 3.62, "zero_point_energy_kJ_per_mol": 472.0, "entropy_at_298_K_J_per_mol_K": 375, "strongest_harmonic_infrared_bands_[cm⁻¹,km/mol]": [[1483, 44], [2998, 120], [3057, 90], [3105, 51], [3122, 64]], "atoms_Å": "Co 0.000 0.000 0.000; C 1.672 -1.766 1.394; C 1.347 -0.649 2.413; C 0.247 0.280 1.948; C 0.495 1.468 1.225; C 1.859 1.944 0.788; C 2.706 0.853 0.092; C 1.869 -0.174 -0.640; C 1.420 -1.372 -0.040; H 1.043 -2.634 1.610; H 2.708 -2.101 1.543; H 1.067 -1.110 3.363; H 2.246 -0.064 2.620; H -0.698 0.224 2.488; H -0.273 2.240 1.277; H 1.708 2.772 0.091; H 2.428 2.360 1.631; H 3.395 1.335 -0.605; H 3.333 0.345 0.828; H 1.928 -0.164 -1.728; H 1.179 -2.195 -0.714"}}, {"species": "acac", "name": "the neutral radical of the acetylacetonato ligand", "formula": "C5H7O2", "smiles": "CC(=O)C=C(C)[O]", "spin": "doublet", "⟨S²⟩_in_ωB97M-V": 0.77}], "notes_on_the_results": {"doubts": ["The reaction energy by ωB97M(2) lies 39 kJ/mol outside the range of ωB97M-V, PBE0-D3(BJ) and r²SCAN-D4. Either side may be wrong, as where one determinant describes a species badly.", "The methods disagree on the spin of Co(acac)(cod): the singlet is lower in r²SCAN-D4 and ωB97M(2). Every value is for the triplet.", "In ωB97M-V, Co(cod) is a mixture of spins (⟨S²⟩ is 1.05, against 0.75 for a pure doublet), and its energy isn't corrected for that."]}, "run_times": ["search over shapes, conformers and spins, with the learned potential OrbMol-v2, 3 runs (14 to 35 atoms): 49 to 680 s each on 4 vCPUs (AMD EPYC).", "PBE0-D3(BJ) relaxations and vibrations, in the DFT code (35 atoms): 2,322 s on 16 vCPUs (AMD EPYC).", "single points in four functionals, with PBE0's charges and bond orders, in the DFT code, 2 runs (35 atoms): 525 to 571 s each on 16 vCPUs (AMD EPYC).", "PBE0-D3(BJ) relaxations and vibrations, in the DFT code (21 atoms): 907 s on 8 vCPUs (AMD EPYC).", "single points in four functionals, with PBE0's charges and bond orders, in the DFT code (21 atoms): 641 s on 8 vCPUs (AMD EPYC).", "PBE0-D3(BJ) relaxations and vibrations, in the DFT code (14 atoms): 62 s on 4 vCPUs (AMD EPYC).", "single points in four functionals, with PBE0's charges and bond orders, in the DFT code (14 atoms): 60 s on 4 vCPUs (AMD EPYC).", "PBE0-D3(BJ) single points of the two unrelaxed fragments, in the DFT code (21 atoms): 54 s on 8 vCPUs (AMD EPYC)."]}